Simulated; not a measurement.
{"formula": "Sr2PtSi2", "space_group": "C2/m", "property": "electric field gradients and quadrupole couplings", "method": {"name": "r²SCAN", "program": "dft", "known_error": "These runs use's own PAW data, which differ from the ground state's."}, "notes": ["The gradients are for atoms at rest. Vzz is the tensor's principal value of largest size. A coupling is the size of eQVzz/h, for the isotope's tabulated quadrupole moment Q (Stone, IAEA, INDC(NDS)-0833, 2021). A site's number counts its element's sites in the structure's order.", "Spin–orbit coupling is left out, which can move the gradients at and beside Pt. In our tests it moved some heavy elements' by next to nothing, and Bi's in Bi₂Se₃ by over half.", "We haven't compared a gradient at Pt with measurement, so the known error doesn't cover it."], "caution": "Some of these results are doubtful; see the notes after them.", "structure": {"cell": {"a": 11.711, "b": 4.37, "c": 10.8, "beta": 118.05}, "sites": [["Sr", "4i", -0.0044, 0, 0.334], ["Sr", "4i", 0.1894, 0, 0.1054], ["Pt", "4i", 0.2895, 0, 0.6618], ["Si", "4i", 0.3021, 0, 0.4375], ["Si", "4i", 0.4987, 0, 0.1134]], "relaxed_in": "r²SCAN", "starting_structure": "a guess, made by putting other elements into a known structure and scaling its cell"}, "values": {"sites": {"Sr1": {"Vzz_1e21_V_per_m2": -4.84, "asymmetry": 0.67, "isotope": "87Sr", "quadrupole_coupling_size_MHz": 35.7, "highest_NQR_line_MHz": 5.72}, "Sr2": {"Vzz_1e21_V_per_m2": 2.3, "asymmetry": 0.73, "isotope": "87Sr", "quadrupole_coupling_size_MHz": 17.0, "highest_NQR_line_MHz": 2.7}, "Pt": {"Vzz_1e21_V_per_m2": 12.5, "asymmetry": 0.13, "Vzz_axis": "at 89° to its shortest bond (to Si)"}, "Si1": {"Vzz_1e21_V_per_m2": 3.67, "asymmetry": 0.06}, "Si2": {"Vzz_1e21_V_per_m2": 2.0, "asymmetry": 0.19}}}, "ground_state": {"method": "r²SCAN", "program": "dft", "energy_above_hull_meV_per_atom": 132, "magnetic_order": "none"}, "notes_on_the_results": {"notes": ["By Löwdin's projections in the DFT code, Pt's d orbitals hold 8.95 electrons, and dxy + dx²−y² − (dxz + dyz)/2 − dz² is −0.07, with z along the axis of Vzz. These counts move charge from anions to cations, so they compare only between sites with like neighbours, and to about 0.03 electron. A positive imbalance makes Vzz more positive, but uneven p orbitals, which aren't counted, often outweigh it.", "The gradient at Pt is what is left of large parts that cancel.", "At Sr1, Sr2, Si1 and Si2, a coarser mesh of k-points may change the gradient by up to a quarter, or by 0.04 × 10²¹ V/m² where it is small.", "The remaining notes are on the crystal's structure and ground state.", "The crystal's relaxation moved far from the starting structure."]}, "run_times": {"this_property": ["r²SCAN single point with electric field gradients (10 atoms, 1,680 k-points): 38 s on 16 vCPUs (Intel Xeon).", "r²SCAN single point with electric field gradients on a coarser k-mesh as a check (10 atoms, 810 k-points): 2.2 min on 4 vCPUs (Intel Xeon).", "r²SCAN single point (10 atoms, 432 k-points): 16 s on 16 vCPUs (AMD EPYC).", "Together these used 23 vCPU-minutes."]}}